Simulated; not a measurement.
{"formula": "CaCu2O4", "space_group": "I4_1/a", "property": "surface energy and band edges", "of": {"face": "(1 0 1)", "terminations": ["half a plane of O, with O at 0.57 Å and O at 0.74 Å beneath it as cut", "half a plane of O, with O at 0.81 Å and 3 Cu at 0.97 Å beneath it as cut"]}, "method": {"name": "r²SCAN on a slab", "program": "dft"}, "notes": ["The cut leaves half of one plane on each side, and a face that ends in a whole plane can have very different values.", "The cut breaks 9.6 Ca–O (2.42 to 2.46 Å) and 9.6 Cu–O (1.83 Å) bonds per nm², for the two new faces together.", "The slab's two sides differ, so its energy and stress are their means, and any pair of numbers is in the order of the terminations.", "The slab is bare and stoichiometric. A learned potential (PET-OMat) chose its cut.", "The remaining notes are on the crystal's structure and ground state.", "In our tests on oxides and fluorides of Cu or Ag that is beyond divalent, the gap in r²SCAN was typically 45 to 65% narrower than HSE06's, which may itself be too wide."], "caution": "Some of these results are doubtful; see the notes after them.", "values": {"mean_surface_energy_J_per_m2": null, "ionisation_energy_eV": null, "electron_affinity_eV": null}, "structure": {"origin_choice": 2, "cell": {"a": 5.706, "c": 9.391}, "sites": [["Ca", "4a", 0, 0.25, 0.125], ["Cu", "8d", 0, 0, 0.5], ["O", "16f", 0.1423, 0.0246, 0.3257]], "relaxed_in": "r²SCAN", "starting_structure": "a calculated one from the Materials Project", "slab": {"atoms": 140, "thickness_A": 24.4, "surface_cell": {"a": 6.19, "b": 10.17, "gamma": 95.3}}}, "ground_state": {"method": "r²SCAN", "program": "dft", "energy_above_hull_meV_per_atom": 0, "magnetic_order": "none"}, "notes_on_the_results": {"notes": ["As cut, the slab has an electric field inside, from a polar cut or from charge that passes between its sides, and it wasn't relaxed. Another termination of this face needn't have one. Such a field tilts a slab's levels, and makes its energy depend on its thickness. So its figures are unreliable, and none is given as a value.", "The remaining notes are on the crystal's structure and ground state.", "Learned potentials relaxed some other structures of this formula and put them higher, and DFT didn't calculate them, so one may still be lower."], "on_the_method": {"known_error": "None applies, since it gives no value."}}, "run_times": {"this_property": ["The learned potential PET-OMat, first guess at the structure, which DFT may not use (14 atoms): 9 s on 4 vCPUs (AMD EPYC).", "The learned potential PET-OMat, screening and relaxations of candidate slabs, 3 runs (at most 128 atoms): from 2.2 min (1 face) to 7.4 min (12 faces) on 16 vCPUs (AMD EPYC), summing to 12 min.", "r²SCAN single point, 30 runs: from 17 s (14 atoms, 210 k-points) to 14 min (140 atoms, 54 k-points, cell with vacuum) on 16 vCPUs, summing to 2.0 h.", "r²SCAN single point (70 atoms, 54 k-points, cell with vacuum): 9 s on one H100 GPU.", "r²SCAN single point, 4 runs: from 19 s (14 atoms, 225 k-points) to 2.9 min (14 atoms, 1,260 k-points) on 4 vCPUs, summing to 4.1 min.", "r²SCAN relaxation in a fixed cell, 10 runs (cell with vacuum): from 64 s (84 atoms, 9 k-points, 7 steps) to 9.9 min (70 atoms, 24 k-points, 7 steps) on 16 vCPUs (AMD EPYC), summing to 43 min.", "HSE06 single point with band energies (14 atoms, 5×5×5 k-mesh, bands at 2 k-points): 44 s on 16 vCPUs (AMD EPYC).", "r²SCAN single point with band energies (14 atoms, 5×5×5 k-mesh, bands at 1 k-point): 9 s on 4 vCPUs (AMD EPYC).", "r²SCAN single point with band energies, 3 runs (140 atoms, cell with vacuum): from 3.6 min (15 k-points, bands at 17 k-points) to 15 min (45 k-points, bands at 17 k-points) on 16 vCPUs (AMD EPYC), summing to 25 min.", "HSE06 single point, unfinished (70 atoms, 8 k-points, cell with vacuum): 5.0 h on 16 vCPUs (AMD EPYC).", "HSE06 single point, 3 runs (84 atoms, cell with vacuum): from 24 min (4 k-points) to 1.7 h (8 k-points) on 32 vCPUs (AMD EPYC), summing to 2.8 h.", "Together these used 225 vCPU-hours and 9 s of an H100.", "These runs were for 8 cuts of its faces together."]}}